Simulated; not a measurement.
{"formula": "Pd2PtAu", "space_group": "R3m", "property": "plasma frequency and Fermi velocity", "method": {"name": "r²SCAN", "program": "The DFT code and BoltzTraP2 26.3.1", "known_error": "In our tests on 28 metals, its plasma frequencies missed the measured ones by 13% in the median and were mostly too high, most of all in the magnets Fe and FeSn, at 1.7 and 2.6 times the measured."}, "notes": ["BoltzTraP2 interpolated the bands from 1064 irreducible k-points. The sums over the Fermi surface are at 300 K, without spin–orbit coupling. The plasma frequency is Drude's, unscreened. All electrons are taken to have one mean free path λ, which isn't calculated. Correlations that make electrons heavier are left out.", "These are the figures of the magnetic order that is given, and can change much with that order.", "The remaining notes are on the crystal's structure and ground state.", "The magnetic orders were compared without spin–orbit coupling, which is strong on Pt, and can change which is lowest."], "caution": "The crystal's structure or ground state is in some doubt; see the notes after the results.", "values": {"plasma_frequency_eV": 5.49, "rms_fermi_velocity_1e5_m_per_s": 4.02, "resistivity_times_mean_free_path_1e-16_ohm_m2": 8.25, "lowest_plasma_frequency_eV": 3.76, "highest_plasma_frequency_eV": 6.18, "resistivity_times_mean_free_path_along_best_axis_1e-16_ohm_m2": 6.54, "resistivity_times_mean_free_path_along_worst_axis_1e-16_ohm_m2": 17.2, "spin_polarisation_of_current_percent": 7}, "structure": {"cell": {"a": 2.79, "c": 27.888}, "sites": [["Pd", "3a", 0, 0, 0], ["Pd", "3a", 0, 0, 0.1642], ["Pt", "3a", 0, 0, 0.4151], ["Au", "3a", 0, 0, 0.5825]], "relaxed_in": "r²SCAN", "starting_structure": "a calculated one from the Alexandria database"}, "ground_state": {"method": "r²SCAN", "program": "dft", "energy_above_hull_meV_per_atom": 58, "magnetic_order": "ferromagnetic", "kind_of_order_is_decided_in_this_method": false}, "notes_on_the_results": {"notes": ["The plasma frequency is 6.18 eV in the ab plane and 3.76 along c, with a root mean square of 5.49.", "The resistivity times λ is 6.54 × 10⁻¹⁶ Ω m² in the ab plane and 17.2 along c, with a harmonic mean of 8.25.", "The mean plasma frequency is 4.01 eV for the majority spin and 3.75 eV for the minority spin, which add in squares. In these sums the two spins have 0.34 and 0.78 states per eV and atom, with root-mean-square velocities of 5.34 and 3.29 × 10⁵ m/s. With one relaxation time, the current's spin polarisation is 7%, in favour of the majority spin.", "The remaining notes are on the crystal's structure and ground state.", "The magnetic order is undecided, since the lowest states are too close to rank with confidence. DFT often gives a metal weak moments that the real one lacks, so this one's may not be real.", "Spin–orbit coupling takes the ground state's largest spin moment from 0.33 to 0.18 μB."]}, "run_times": {"this_property": ["r²SCAN single point with band energies, 6 runs (4 atoms, 3,456 k-points, spin-polarised): from 25 s (bands at 320 k-points) to 44 s (bands at 532 k-points) on 16 vCPUs (Intel Xeon), summing to 3.6 min.", "BoltzTraP2, band interpolation and Boltzmann transport, 3 runs (4 atoms, 19 bands): from 29 s (140 irreducible k-points) to 36 s (1,064 irreducible k-points) on 4 vCPUs (AMD EPYC), summing to 94 s.", "Together these used 64 vCPU-minutes."]}}